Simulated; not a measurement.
{"formula": "Au6Ga2Al", "space_group": "P-62m", "property": "Bader charges", "method": {"name": "r²SCAN, with Bader's analysis of the density", "program": "our DFT code", "known_error": "In our tests on over 100 crystals, our DFT code's and VASP's mean charges of an element differed by 0.01 e in the median, and by about 0.3 e at most, in perchlorates, where our DFT code's match a calculation with all the electrons."}, "notes": ["Sites are numbered by element in the order of the structure's list, and are given only where an element's atoms differ by 0.05 e or more.", "A Bader charge is not an oxidation state: in a salt it's usually smaller, and in an alloy it also counts how the atoms share the space.", "Our own script averages the atoms' charges, and gives any maximum of the density on a bond between two like atoms of a non-metal or metalloid to those atoms.", "Electrons between the atoms, as in an electride, count as an atom's unless the density has a maximum there.", "The values leave out spin–orbit coupling."], "caution": "The crystal's structure or ground state is in some doubt; see the notes after the results.", "values": {"mean_charges_e": {"Au": -0.58, "Ga": 0.72, "Al": 2.02}, "charges_of_unlike_sites_e": {"Au1": -0.71, "Au2": -0.44}, "mean_basin_volumes_Å3": {"Au": 21.1, "Ga": 12.5, "Al": 5.8}}, "structure": {"cell": {"a": 6.759, "c": 3.977}, "sites": [["Au", "3f", 0.2576, 0, 0], ["Au", "3g", 0.6027, 0, 0.5], ["Ga", "2c", "1/3", "2/3", 0], ["Al", "1b", 0, 0, 0.5]], "relaxed_in": "r²SCAN", "starting_structure": "a calculated one from the Alexandria database"}, "ground_state": {"method": "r²SCAN", "program": "our DFT code", "energy_above_hull_meV_per_atom": 95, "magnetic_order": "none"}, "notes_on_the_results": {"notes": ["The remaining notes are on the crystal's structure and ground state.", "Started from a learned potential's guess instead, DFT relaxes the crystal into another form, with space group P-62m and 16.94 Å³ per atom, which is 19 meV per atom lower, and which the energy above the hull doesn't count."]}, "run_times": {"this_property": ["Our DFT code, r²SCAN single point with Bader charges (9 atoms, 832 k-points): 56 s on 4 vCPUs (Intel Xeon)."]}}